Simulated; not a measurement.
{"material": "an amorphous solid of 66.7% SiO₂, 33.3% PbO by moles", "nominal_atomic_percent": {"O": 62.5, "Pb": 12.49, "Si": 25.01}, "how_its_cells_were_made": "The learned potential PET-MAD-S 1.6 cooled 6 melts of about 100 atoms (starting temperature 3900 to 4400 K) at 85 to 97 K/ps, with its pressure corrected to DFT's, to 45% of their starting temperature, and then to 300 K in a few ps. VASP, in r²SCAN+rVV10 without spin, then relaxed each glass's atoms and volume at 0 K. Springs kept the hot anions from pairing. So fast a quench leaves more disorder than a real glass has, and the composition may really crystallise or unmix.", "cell": "Number 3 of 6. One cell's values scatter about the glass's.", "atoms_in_the_cell": {"O": 62, "Pb": 12, "Si": 25}, "structure": {"method": "A learned potential's quench, last relaxed in r²SCAN+rVV10 by our DFT code.", "cubic_cell_side_angstrom": 11.646, "positions_angstrom": {"O": [[0.39, 2.61, 8.24], [11.54, 1.19, 0.86], [1.55, 2.02, 2.69], [6.41, 0.94, 0.86], [1.79, 7.47, 9.04], [6.69, 5.89, 4.93], [4.43, 5.5, 0.37], [0.87, 5.56, 3.01], [1.79, 7.79, 4.04], [9.05, 5.84, 5.94], [7.96, 2.63, 10.95], [4.36, 7.1, 9.94], [10.53, 9.6, 8.52], [8.88, 7.54, 1.02], [5.43, 9.6, 7.17], [10.97, 7.66, 2.86], [5.19, 0.08, 5.49], [8.1, 2.73, 1.93], [4.84, 10.61, 0.97], [8.47, 8.42, 10.29], [9.8, 3.84, 8.69], [0.28, 11.64, 7.91], [11.31, 4.54, 6.69], [6.72, 6.63, 11.24], [9.42, 0.4, 8.58], [2.27, 1.15, 9.28], [5.86, 3.38, 0.73], [4.98, 2.81, 9.51], [3.51, 9.18, 2.69], [8.46, 1.45, 4.17], [7.19, 11.12, 9.75], [0.65, 6.28, 0.38], [5.07, 2.81, 6.89], [3.08, 5.13, 8.6], [11.49, 6.69, 5.28], [4.46, 4.58, 4.94], [2.13, 1.44, 6.65], [3.85, 7.43, 7.41], [5.06, 0.44, 8.07], [10.57, 2.56, 2.98], [5.73, 5.09, 2.68], [4.86, 8.07, 0.71], [7.4, 11.34, 7.1], [3.74, 8.99, 5.28], [4.39, 6.97, 3.82], [4.11, 1.12, 2.29], [11.26, 11.31, 10.43], [7.16, 1.88, 8.35], [10.22, 5.41, 1.8], [10.02, 2.26, 6.44], [2.84, 9.96, 7.49], [9.21, 0.07, 0.43], [11.33, 10.18, 1.14], [0.43, 3.73, 1.09], [9.14, 5.86, 10.55], [2.6, 9.43, 0.16], [3.45, 2.22, 4.41], [3.93, 1.05, 11.33], [8.58, 4.09, 4.06], [8.62, 6.7, 3.48], [3.57, 3.67, 2.04], [10.58, 6.86, 7.78]], "Pb": [[11.28, 5.45, 9.78], [9.64, 0.36, 5.59], [2.94, 3.93, 6.5], [2.85, 0.06, 5.1], [0.53, 8.65, 11.41], [5.75, 2.41, 4.79], [3.56, 10.98, 9.79], [7.69, 4.17, 9.46], [3.03, 3.05, 10.45], [8.69, 8.38, 8.11], [7.6, 10.32, 0.16], [0.8, 8.63, 7.39]], "Si": [[5.5, 2.05, 8.24], [10.7, 3.22, 7.5], [5.1, 6.84, 11.35], [4.91, 4.42, 1.47], [7.8, 0.38, 8.61], [1.3, 1.28, 8.01], [3.87, 9.3, 1.11], [9.65, 6.85, 2.26], [8.23, 5.58, 4.57], [0.14, 2.35, 1.92], [8.31, 7.08, 11.18], [3.23, 6.71, 8.79], [8.96, 2.69, 3.28], [3.13, 2.31, 2.83], [0.19, 5.27, 1.52], [0.46, 6.93, 3.79], [5.28, 5.66, 4.14], [5.76, 11.17, 6.87], [10.59, 5.96, 6.43], [10.78, 11.47, 0.39], [3.37, 8.19, 3.93], [3.95, 8.96, 6.89], [4.81, 0.59, 0.93], [10.74, 11.16, 8.93], [7.18, 2.4, 0.65]]}}, "density": {"method": "The volume that VASP's r²SCAN+rVV10 gave after the learned potential's quench.", "known_error": "It was 4% from the measured density (root mean square) in 45 oxide glasses and dense films.", "g_per_cm3": 4.39}, "thermal_conductivity": {"method": "Calculated by the harmonic theory of Allen and Feldman, in r²SCAN+rVV10 without spin, by our plane-wave PAW DFT code. That relaxed the cell's atoms again at its volume, to 0.003 eV/Å, and found its force constants by perturbation theory, at 500 eV and Γ. They were interpolated to 4×4×4 wavevectors, with the long-ranged forces of the Born charges. A mode's diffusivity sums its couplings to the others by the heat flux, and we gave that sum's delta function a Gaussian's standard deviation of 1.3 meV, which is four spacings of the lower half of the modes. The modes have Bose–Einstein statistics, and the structure is frozen at every temperature. Anharmonicity, the long free paths of sound waves, any electrons' heat and a film's interfaces are left out.", "known_error": "It usually reads low, and it failed its check on films. For about 55 bulk oxide glasses at room temperature, it gave a median 0.8 of the measured value, and 0.65 to 1.1 for eight in ten. About a quarter of those were measured as diffusivities, which we multiplied by our own heat capacities. For 19 oxide and nitride films the median was 0.8 too, but that range was 0.5 to 1.6, and it predicted the changes between one laboratory's films no better than assuming none. In–Zn and In–Ga–Zn oxides read 0.45 to 0.75, and no oxide of Hf or Zr could be checked. Other temperatures are nearly unchecked, and the cold values can be much lower still, as Si₃N₄'s was at 100 K.", "cautions": ["Some of these results are doubtful; see the notes after them."], "at_300_k_w_per_m_k": 0.574, "along_x_y_and_z_at_300_k_w_per_m_k": [0.641, 0.548, 0.533], "by_temperature_w_per_m_k": {"100 K": 0.313, "150 K": 0.413, "200 K": 0.484, "250 K": 0.535, "300 K": 0.574, "400 K": 0.628, "500 K": 0.663, "600 K": 0.685}, "notes_on_the_results": {"cautions": ["In this cell, some interpolated modes away from Γ are imaginary, and are left out."]}}, "dielectric_response": {"method": "Perturbation theory in r²SCAN+rVV10 by our DFT code, on a shifted 2×2×2 mesh, with the ions' part from the harmonic modes at Γ. One soft mode can dominate that part in a cell.", "known_error": "These weren't themselves checked against measurements. In 356 oxide cells both constants were a median 2% above those of a method in VASP, whose static constant erred by about 25% against measured oxides. That one was 1.6 to 1.8 times too high for five of nine films with much La or Zr, and only 0.4 to 0.6 of the four highest measured constants, those of Nb₂O₅, SrTa₂O₆, LaLuO₃ and a bismuth borate.", "electronic_dielectric_constant": 2.84, "static_dielectric_constant": 8.46, "mean_born_charges_e": {"O": -1.86, "Pb": 2.63, "Si": 3.35}}, "run_times": ["r²SCAN+rVV10 relaxation, perturbation theory with a field and Allen–Feldman sums in our DFT code (99 atoms): 550 s on 16 vCPUs (AMD EPYC)."]}